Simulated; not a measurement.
{"formula": "MgFeGeO4", "space_group": "Imma", "property": "band gap", "method": {"name": "HSE06, without phonons or spin–orbit coupling", "program": "dft", "known_error": "In our tests on 44 magnetic insulators of 3d metals, HSE06 missed the measured gap, mostly an edge of absorption, by 0.7 eV on average, and was usually too wide."}, "notes": ["Whether the gap is direct is judged in the zone of the magnetic cell, which is twice as large as the crystal's primitive cell and folds its bands.", "Excitations within a partly filled d shell can absorb light far below this gap.", "The remaining notes are on the crystal's structure and ground state.", "r²SCAN+U can choose the wrong magnetic order, or give one to a crystal that really has none."], "values": {"band_gap_eV": 2.58, "gap_type": "direct", "least_direct_gap_eV": 2.58, "sizes_of_the_largest_moments_within_atomic_spheres_μB": {"Fe": 3.48}}, "structure": {"cell": {"a": 5.823, "b": 5.966, "c": 8.368}, "sites": [["Mg", "4a", 0, 0, 0], ["Fe", "4c", 0.25, 0.25, 0.25], ["Ge", "4e", 0, 0.25, 0.6248], ["O", "8h", 0, 0.0079, 0.7492], ["O", "8i", 0.2498, 0.25, 0.9971]], "relaxed_in": "r²SCAN+U (U = 2.5 eV on Fe)", "starting_structure": "a calculated one from the Alexandria database"}, "ground_state": {"method": "r²SCAN+U", "program": "dft", "energy_above_hull_meV_per_atom": 0, "band_gap_eV": 2.07, "magnetic_order": "antiferromagnetic"}, "run_times": {"this_property": ["HSE06 single point with band energies (28 atoms, 24 k-points, bands at 4 k-points, spin-polarised): 86 s on 16 vCPUs (AMD EPYC)."]}}